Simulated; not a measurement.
{"formula": "Cs2Mn(SeO4)2·6H2O", "space_group": "P2_1/c", "property": "refractive index and optical absorption", "method": {"name": "r²SCAN+U by independent particles, moved to HSE06's gap, without excitons, local fields, phonons or spin–orbit coupling", "program": "dft", "known_error": "We have no test on magnets, and in our tests on 54 other crystals with direct gaps over 1.2 eV, it missed the refractive index measured below the gap by 3% on average."}, "notes": ["In a magnet one shift for all transitions is crude, and those within an ion's own shell, which colour many such crystals, are missing.", "The onsets share the error of HSE06's gap. We have no test on such salts of divalent manganese, and in our tests on ten ionic halides without moments, to which it gave 4 to 6 eV, HSE06 was 1.1 to 2.6 eV narrower than the measured band gap.", "The remaining notes are on the crystal's structure and ground state.", "In our tests on oxides of divalent Mn or Ni, the gap in r²SCAN with a U was mostly too narrow, by up to 1.8 eV.", "r²SCAN+U can choose the wrong magnetic order, or give one to a crystal that really has none."], "caution": "Some of these results are doubtful; see the notes after them.", "values": {"refractive_index_at_long_wavelengths": 1.56, "electronic_permittivity": 2.42, "refractive_index_at_589_nm": 1.57, "refractive_index_at_589_nm_by_polarisation": {"at 29° from a": 1.56, "along b": 1.57, "at 12° from c": 1.58}, "birefringence_at_long_wavelengths": 0.01, "birefringence_at_589_nm": 0.011, "abbe_number": 60, "onset_of_direct_absorption_at_1_per_μm_eV": 6.78, "onset_above_band_gap_eV": 2.44, "onset_of_direct_absorption_at_10_per_μm_eV": 7.27, "direct_absorption_at_589_nm_per_μm": 0, "efficiency_of_an_ideal_solar_cell_0.5_μm_thick_by_direct_absorption_percent": 0.0}, "measured": ["Measured: size of the birefringence 0.0088 (monoclinic Tutton's salt, single crystal, at 589 nm)."], "structure": {"cell": {"a": 6.503, "b": 13.135, "c": 9.563, "beta": 106.27}, "sites": [["Cs", "4e", 0.3517, 0.1476, 0.6358], ["Mn", "2a", 0, 0, 0], ["H", "4e", 0.0141, 0.6837, 0.6546], ["H", "4e", 0.0753, 0.5983, 0.7743], ["H", "4e", 0.0956, 0.1299, 0.2397], ["H", "4e", 0.3176, 0.0979, 0.2121], ["H", "4e", 0.342, 0.5626, 0.4033], ["H", "4e", 0.3207, 0.6399, 0.5215], ["Se", "4e", 0.2597, 0.6431, 0.1002], ["O", "4e", 0.0074, 0.1113, 0.8273], ["O", "4e", 0.0402, 0.6844, 0.1372], ["O", "4e", 0.1656, 0.1123, 0.1647], ["O", "4e", 0.1997, 0.5711, 0.9538], ["O", "4e", 0.299, 0.5677, 0.4935], ["O", "4e", 0.4052, 0.5747, 0.2378], ["O", "4e", 0.4056, 0.7409, 0.0776]], "relaxed_in": "r²SCAN+U (U = 1.7 eV on Mn)", "starting_structure": "a measured one from the Crystallography Open Database"}, "ground_state": {"method": "r²SCAN+U", "program": "dft", "energy_above_hull_meV_per_atom": 0, "magnetic_order": "ferromagnetic", "kind_of_order_is_decided_in_this_method": false}, "notes_on_the_results": {"notes": ["Every transition is moved up by 1.17 eV, which makes the least direct gap 4.37 eV, as in HSE06. The band gap in HSE06 is 4.35 eV, and without phonons nothing is absorbed between the two.", "The transition across r²SCAN+U's least direct gap, at Γ, is forbidden or nearly so: its Kane energy 2|p|²/m is under 0.01 eV. The first transition at that point whose mean Kane energy is 1 eV or more lies 2.66 eV higher.", "Direct absorption that is under 1 per μm, but can still matter in a thick piece, begins at the least direct gap of 4.37 eV.", "Some polarisation reaches 1 per μm at 5.65 eV, but from 5.95 to 6.74 eV none does, and only at 6.87 eV do they all. The first polarisation lies along b and the last at 23° from a, 90° apart. In between, the strongest absorption falls back to 0.02 per μm, at 6.04 eV.", "Up to 11 eV, the mean ε₂, smoothed by 0.1 eV, has peaks of 2.3 at 8.3 eV and 1.9 at 9.9 eV.", "A weaker band lies below the main absorption, and the onset at 1 per μm may be either's.", "The remaining notes are on the crystal's structure and ground state.", "The magnetic order is undecided, since the lowest states are too close to rank with confidence."]}, "run_times": {"this_property": ["HSE06 single point with band energies (62 atoms, 6 k-points, bands at 6 k-points, spin-polarised): 1.9 min on 16 vCPUs (AMD EPYC).", "r²SCAN+U single point with independent-particle optics (62 atoms, 48 k-points, 349 bands, k·p interpolation between the k-points, spin-polarised): 3.5 min on 16 vCPUs (AMD EPYC).", "r²SCAN+U single point with independent-particle optics (62 atoms, 48 k-points, 1 k-point for the optics, 103 empty bands, spin-polarised): 2.2 min on 16 vCPUs (AMD EPYC).", "Together these used 2.0 vCPU-hours."]}}